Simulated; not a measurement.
{"formula": "InPa2Se6", "space_group": "C2/m", "property": "plasma frequency and Fermi velocity", "method": {"name": "r²SCAN+rVV10", "program": "The DFT code and BoltzTraP2 26.3.1", "known_error": "In our tests on 28 metals, its plasma frequencies missed the measured ones by 13% in the median and were mostly too high, most of all in the magnets Fe and FeSn, at 1.7 and 2.6 times the measured."}, "notes": ["BoltzTraP2 interpolated the bands from 392 irreducible k-points. The sums over the Fermi surface are at 300 K, without spin–orbit coupling. The plasma frequency is Drude's, unscreened. All electrons are taken to have one mean free path λ, which isn't calculated. Correlations that make electrons heavier are left out.", "In reality an actinide's 5f bands are much changed by spin–orbit coupling and by correlation, which are left out, so these figures are only a rough guide wherever those bands reach the Fermi level.", "These are the figures of the magnetic order that is given, and can change much with that order.", "The remaining notes are on the crystal's structure and ground state.", "Few compounds of Pa have been made, so a missing competing phase is likelier than usual.", "A partly filled 5f shell has several states in r²SCAN, and a calculation can end in one that is up to 0.1 eV per atom above the lowest, with another gap and another ranking of the magnetic orders.", "r²SCAN puts the filled 5f levels of protactinium too high and the empty ones too low, which can close a gap.", "r²SCAN+rVV10 can give a metal moments that are too large, or that the real one lacks, and can choose the wrong order."], "caution": "Some of these results are doubtful; see the notes after them.", "values": {"plasma_frequency_eV": 0.88, "rms_fermi_velocity_1e5_m_per_s": 1.64, "resistivity_times_mean_free_path_1e-16_ohm_m2": 106, "lowest_plasma_frequency_eV": 0.07, "highest_plasma_frequency_eV": 1.46, "resistivity_times_mean_free_path_along_best_axis_1e-16_ohm_m2": 38.1, "resistivity_times_mean_free_path_along_worst_axis_1e-16_ohm_m2": null}, "structure": {"cell": {"a": 12.789, "b": 3.973, "c": 8.909, "beta": 91.1}, "sites": [["In", "2a", 0, 0, 0], ["Pa", "4i", 0.2593, 0, 0.272], ["Se", "4i", 0.0783, 0, 0.7309], ["Se", "4i", 0.345, 0, 0.9442], ["Se", "4i", 0.3536, 0, 0.5705]], "relaxed_in": "r²SCAN+rVV10", "starting_structure": "a calculated one from the Alexandria database"}, "ground_state": {"method": "r²SCAN+rVV10", "program": "dft", "energy_above_hull_meV_per_atom": 7, "magnetic_order": "antiferromagnetic", "kind_of_order_is_decided_in_this_method": false}, "notes_on_the_results": {"notes": ["The plasma frequency is 1.46 eV along b, 0.39 along a and 0.07 normal to the ab plane, with a root mean square of 0.88. On their own k-mesh, these sums have 0.27 states per eV and atom at the Fermi level.", "The resistivity times λ is 38.1 × 10⁻¹⁶ Ω m² along b, 500 along a and 14000 normal to the ab plane, with a harmonic mean of 106. A product of over 999 isn't given as a value, since it is only rough, and the k-mesh's noise can make it far too low.", "A plasma frequency under 0.2 eV may be mostly the k-mesh's noise.", "Its free electrons move almost only along one direction. Such a metal often opens a gap by a Peierls distortion, which needs a larger cell or less symmetry than the relaxation allows.", "In this method it has few carriers, whose number rests on a slight overlap of the bands, so these figures are only rough.", "The remaining notes are on the crystal's structure and ground state.", "The ground state's moments on protactinium are the spins alone, without the orbital moments that spin–orbit coupling brings. The real moments on protactinium, and their order, may be quite different, or they may vanish.", "The magnetic order is undecided, since the lowest states are too close to rank with confidence.", "Spin–orbit coupling takes the ground state's density of states at the Fermi level from 0.29 to 0.41 per eV per atom."]}, "run_times": {"this_property": ["r²SCAN+rVV10 single point with band energies, 5 runs (18 atoms, 320 k-points, spin-polarised): from 76 s (bands at 132 k-points) to 4.7 min (bands at 320 k-points) on 16 vCPUs (Intel Xeon), summing to 15 min.", "BoltzTraP2, band interpolation and Boltzmann transport, 3 runs (18 atoms, 12 bands): from 4 s (60 irreducible k-points) to 5 s (392 irreducible k-points) on 4 vCPUs (AMD EPYC), summing to 13 s.", "Together these used 4.0 vCPU-hours."]}}